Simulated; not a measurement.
{"formula": "BaVOF5", "space_group": "Pbcm", "property": "lattice thermal conductivity", "of": {"temperature_K": 300}, "method": {"name": "the phonons' Boltzmann equation with three-phonon, four-phonon and isotope scattering, and wave-like tunnelling between branches, on forces from r²SCAN", "program": "The DFT code, phono3py 4.13 and FourPhonon 1.3, with our own scripts for the force constants", "known_error": "In our tests near 300 K, some in PBEsol, crystals that were too anharmonic for this method or had imaginary modes came out at 0.3 to 4 times the measured value."}, "notes": ["The crystal is taken as perfectly ordered, and any mixing of its elements on one kind of site, as in a solid solution, would usually lower the conductivity, and greatly if their masses differ widely.", "An element's sites are numbered in the order in which the structure lists them.", "Wavevectors q are in the reciprocal axes of the conventional cell.", "The remaining notes are on the crystal's structure and ground state.", "In our tests on thirteen oxides of pentavalent V, the gap in r²SCAN was from 13% narrower than the measured one to 30% wider, and more often wider."], "caution": "Some of these results are doubtful; see the notes after them.", "values": {"conductivity_W_per_m_K": null}, "structure": {"cell": {"a": 4.912, "b": 9.935, "c": 9.81}, "sites": [["Ba", "4c", -0.0149, 0.25, 0], ["V", "4d", 0.4073, 0.5506, 0.25], ["O", "4d", 0.3494, 0.9476, 0.25], ["F", "4d", 0.0769, 0.6843, 0.25], ["F", "8e", 0.1979, 0.0268, 0.6157], ["F", "8e", 0.4728, 0.1683, 0.1179]], "relaxed_in": "r²SCAN", "starting_structure": "a guess, made by putting other elements into another crystal's structure, and relaxing or resizing it with learned potentials"}, "ground_state": {"method": "r²SCAN", "program": "dft", "energy_above_hull_meV_per_atom": 0, "magnetic_order": "none"}, "notes_on_the_results": {"notes": ["The conductivity isn't settled, since at 300 K the calculated widths of its phonons are on average 23.5% of their frequencies, counting none as over 100%, and we trust this perturbation theory only up to 8%. Without four-phonon scattering, whose calculated rates are unsure once they are so high, the mean width would be 9.0%. The fitted force constants give no imaginary phonon.", "The solution itself came to 0.63 W/(m K), as a mean over directions. That and the figures below may be far off, and count as no values. In our tests, crystals that were too anharmonic mostly came out at 0.4 to 0.9 times their measured conductivities, but CuI at 4 times. The force constants were fitted to the forces in 46 randomly displaced supercells, with Born charges found by perturbation theory with r²SCAN.", "By direction, the solution came to 0.56 W/(m K) along a, 0.59 along b and 0.74 along c.", "The heat capacity is 2.28 MJ/(m³ K). In displacements as large as classical thermal motion's, the cubic forces are 17% of the harmonic ones. The strongest bonds set that figure, which says little of a loosely held atom. Over all the modes, most of which carry little heat, the phonons' widths are on average 23.5% of their frequencies, and would be 9.0% without four-phonon scattering. Four-phonon collisions make 44% of the scattering of those that carry the heat.", "Half of the heat is carried by phonons below 127 cm⁻¹, and nine tenths below 574, in a spectrum that reaches 1083 and whose widest gap runs from 669 to 1045. Half is carried by free paths of over 0.34 nm, in modes that hold 8.3% of the heat capacity. Half is carried by phonons that are faster than 1.3 km/s, and half by those that live longer than 0.29 ps. These medians follow whichever modes still carry the heat, so more scattering can raise them.", "By frequency, in steps of 100 cm⁻¹ from zero, the shares of the heat are 43, 18, 7, 12, 7, 4 and 7%, with 1% above 700. By branch, counted from the lowest at each wavevector, the first 6 carry 4, 8, 7, 4, 2 and 1%, and the other 90 together 74%.", "These are the 8 modes with the largest shares of the heat on this mesh of 225 wavevectors, each with its number of equivalent wavevectors, its frequency, speed and lifetime, and their joint share: branch 3 at q = (0, 1/5, 0), ×2, 23 cm⁻¹, 3.0 km/s, 4.8 ps, 4.9%; branch 4 at q = (1/9, 1/5, 0), ×4, 30 cm⁻¹, 2.6 km/s, 1.1 ps, 1.6%; branch 2 at q = (0, 1/5, 1/5), ×4, 18 cm⁻¹, 1.8 km/s, 2.1 ps, 1.4%; branch 1 at q = (0, 1/5, 0), ×2, 9 cm⁻¹, 1.5 km/s, 3.8 ps, 0.9%; branch 2 at q = (1/9, 1/5, 0), ×4, 20 cm⁻¹, 2.1 km/s, 1.1 ps, 0.9%; branch 2 at q = (2/9, 1/5, 0), ×4, 24 cm⁻¹, 2.1 km/s, 1.3 ps, 0.9%; branch 4 at q = (1/9, 2/5, 0), ×4, 36 cm⁻¹, 1.7 km/s, 1.7 ps, 0.7%; branch 2 at q = (0, 1/5, 0), ×2, 11 cm⁻¹, 1.3 km/s, 3.9 ps, 0.7%. The modes nearest Γ also stand for the longer waves that the mesh misses, so their shares, and those of the lowest frequencies, depend on the mesh. The four-phonon rates are sampled at random, so the lifetime and share of a mode that is scattered mostly that way can be far off.", "It would be 28% higher without four-phonon scattering, the same with one isotope of each element, and the same by relaxation times, which treat every collision as resisting the flow. Tunnelling between modes gives 81% of it, or 0.51 W/(m K), which is left out of the shares of the heat above. In grains of 100 nm, whose walls scatter every phonon, it is 0.63 W/(m K), or 100% as much. That includes 0.51 W/(m K) of tunnelling, which was calculated again with the walls' scattering added to the modes' widths. Of the heat in those grains, tunnelling aside, half is carried below 128 cm⁻¹ and nine tenths below 574, and the lowest three branches carry 19%. With tunnelling, the conductivity within such a grain is 0.56 W/(m K) along a, 0.59 along b and 0.74 along c. Tunnelling isn't calculated again for the mean values without four-phonon scattering and with one isotope of each element, but is held at 0.51 W/(m K).", "By the fitted force constants, the lowest optical mode at Γ is 24 cm⁻¹, with 47% of its kinetic energy on F (35% on F2 and 11% on F3), 32% on Ba and 17% on O; and the lowest mode of the waves that double the cell, at q = (1/2, 0, 0), is 12 cm⁻¹, with 38% of its kinetic energy on F (23% on F2 and 14% on F3), 32% on O, 17% on V and 13% on Ba. Under 40 cm⁻¹ the fit can be off by tens of cm⁻¹, and can hide a weak instability. A mode can be low because its atoms are heavy, so these shares needn't show which atom is held most loosely.", "At 300 K its phonons are strongly damped. Heat then also shifts their frequencies, which is left out, and can change the value by a third or more. The widths and the four-phonon share may be too high, and the conductivity too low, since the crystal has stiff bonds, with phonons up to 1083 cm⁻¹, and where such bonds swing, as in a molecular ion, this method can overstate four-phonon scattering.", "Its harmonic spectrum, by frozen waves, leaves it unsettled whether any mode is imaginary. The lowest came out at 11i cm⁻¹ at q = (2/5, 0, 0)."]}, "run_times": {"this_property": ["Drawing of randomly displaced supercells: 2 s on 4 vCPUs (AMD EPYC).", "r²SCAN single point, 50 runs: from 10 s (96 atoms, 3 k-points) to 43 s (160 atoms, 4 k-points) on 16 vCPUs (AMD EPYC), summing to 18 min.", "r²SCAN DFPT permittivity and Born charges with their ground state (32 atoms, 24 k-points, further k-points of its own for the field's response): 31 s on 16 vCPUs (AMD EPYC).", "phono3py and FourPhonon, phonon Boltzmann transport with three-phonon scattering and randomly sampled four-phonon processes, after a fit of force constants to given forces (32 atoms, 225 three-phonon q-points): 7.7 min on 16 vCPUs (AMD EPYC).", "Together these used 7.0 vCPU-hours."]}}